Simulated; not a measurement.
{"formula": "C12H11N3O2", "space_group": "P-1", "property": "effective masses", "method": {"name": "r²SCAN+rVV10 without spin–orbit coupling or phonons, as the bare bands' conductivity masses, averaged over each edge's carriers at 300 K", "program": "The DFT code and BoltzTraP2 26.3.1"}, "notes": ["A carrier's mass is the harmonic mean over directions.", "The distance to the next band is the least at one k-point, among the states within 0.1 eV of the edge.", "A density-of-states mass gives the effective density of states at 300 K, and can lie under the conductivity mass where a band isn't parabolic.", "Values are capped at 50 mₑ. A heavier mass is only rough, and the interpolation's noise can make it far too light.", "Coordinates of k are in the reciprocal axes of the conventional cell.", "The remaining notes are on the crystal's structure and ground state.", "In a crystal of molecules, the gap in r²SCAN+rVV10 was typically 35 to 45% narrower than by G₀W₀ in our tests."], "structure": {"cell": {"a": 6.617, "b": 7.08, "c": 11.157, "alpha": 85.76, "beta": 83.11, "gamma": 88.63}, "sites": [["C", "2i", 0.0574, 0.435, 0.3296], ["C", "2i", 0.0639, 0.4584, 0.204], ["C", "2i", 0.1658, 0.9142, 0.0855], ["C", "2i", 0.2064, 0.885, 0.3692], ["C", "2i", 0.2249, 0.3641, 0.3824], ["C", "2i", 0.2412, 0.4118, 0.1314], ["C", "2i", 0.3383, 0.8569, 0.1523], ["C", "2i", 0.3664, 0.8405, 0.2731], ["C", "2i", 0.4039, 0.3157, 0.31], ["C", "2i", 0.4098, 0.3409, 0.1841], ["C", "2i", 0.4185, 0.7648, 0.639], ["C", "2i", 0.4252, 0.2148, 0.7284], ["H", "2i", 0.0683, 0.4851, 0.8361], ["H", "2i", 0.0259, 0.847, 0.1273], ["H", "2i", 0.081, 0.5299, 0.6137], ["H", "2i", 0.1414, 0.0672, 0.0875], ["H", "2i", 0.1285, 0.9157, 0.5496], ["H", "2i", 0.1989, 0.8806, -0.0086], ["H", "2i", 0.2181, 0.3409, 0.4798], ["H", "2i", 0.2484, 0.4284, 0.0335], ["H", "2i", 0.2902, 0.8106, 0.7021], ["H", "2i", 0.3379, 0.2405, 0.6532], ["H", "2i", 0.4528, 0.6971, 0.8727], ["O", "2i", 0.0377, 0.9474, 0.345], ["O", "2i", 0.4876, 0.1856, 0.9142], ["N", "2i", 0.2398, 0.862, 0.4874], ["N", "2i", 0.3358, 0.2313, 0.8379], ["N", "2i", 0.4124, 0.7832, 0.5239]], "relaxed_in": "r²SCAN+rVV10", "starting_structure": "a measured one from the Crystallography Open Database"}, "values": {"electron_mass_mₑ": 6.9, "electron_masses_by_direction_mₑ": {"at 8° from b": 4.3, "at 23° from [101]": 6.4, "at 8° from [10−1]": 23}, "electron_density_of_states_mass_mₑ": 6.6, "effective_density_of_conduction_states_at_300_K_per_cm3": 4.2e+20, "conduction_bottom_at": "zone-boundary point k = (0.5, 0.5, 0)", "distance_to_the_next_conduction_band_eV": 0.08, "hole_mass_mₑ": 18, "hole_masses_by_direction_mₑ": {"along b": 7.7, "at 7° from a": 30, "at 7° from the normal to the ab plane": "over 50"}, "hole_density_of_states_mass_mₑ": 12, "effective_density_of_valence_states_at_300_K_per_cm3": 1.1e+21, "valence_top_at": "near k = (0.16, 0.42, 0.47)", "distance_to_the_next_valence_band_eV": 0.0}, "ground_state": {"method": "r²SCAN+rVV10", "program": "dft", "energy_above_hull_meV_per_atom": 289, "magnetic_order": "none"}, "notes_on_the_results": {"notes": ["Holes, whose edge lies at a point near k = (0.16, 0.42, 0.47): 7.74 mₑ along b, 30.1 at 7° from a and 130 at 7° from the normal to the ab plane, with a harmonic mean of 17.6. Their density-of-states mass, with all bands and valleys, is 12.3 mₑ. At the edge's own wavevector, the next band lies 0.18 eV lower. Among the states within 0.1 eV of the edge, that vertical distance falls to zero.", "The remaining notes are on the crystal's structure and ground state.", "Its volume ends 8% smaller than in the measured structure from which it began. The calculation leaves out thermal and zero-point expansion."], "on_the_method": {"known_error": "We have no test on crystals of molecules or on bands as narrow as its electrons' and holes', whose masses depend strongly on the functional, and whose real carriers often hop as small polarons."}}, "run_times": {"this_property": ["r²SCAN+rVV10 single point with band energies, 6 runs (56 atoms, 24 k-points): from 12 s (bands at 2 k-points) to 90 s (bands at 320 k-points) on 16 vCPUs (Intel Xeon), summing to 4.6 min.", "BoltzTraP2, band interpolation and Boltzmann transport (56 atoms, 4 bands, 347 irreducible k-points): 4 s on 4 vCPUs (Intel Xeon).", "Together these used 74 vCPU-minutes."]}}